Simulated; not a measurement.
{"formula": "SnPO4", "space_group": "C2/m", "property": "Bader charges", "method": {"name": "r²SCAN, with Bader's analysis of the density", "program": "our DFT code", "known_error": "In our tests on over 100 crystals, our DFT code's and VASP's mean charges of an element differed by 0.01 e in the median, and by about 0.3 e at most, in perchlorates, where our DFT code's match a calculation with all the electrons."}, "notes": ["Sites are numbered by element in the order of the structure's list, and are given only where an element's atoms differ by 0.05 e or more.", "A Bader charge is not an oxidation state: in a salt it's usually smaller, and in an alloy it also counts how the atoms share the space.", "Our own script averages the atoms' charges, and gives any maximum of the density on a bond between two like atoms of a non-metal or metalloid to those atoms.", "The values leave out spin–orbit coupling.", "The remaining notes are on the crystal's structure and ground state.", "The gap in r²SCAN is typically 20 to 30% too narrow, by our tests."], "values": {"mean_charges_e": {"Sn": 2.18, "P": 3.88, "O": -1.51}, "charges_of_unlike_sites_e": {"Sn1": 2.73, "Sn2": 1.62}, "mean_basin_volumes_Å3": {"Sn": 15.1, "P": 2.9, "O": 15.4}}, "structure": {"cell": {"a": 8.092, "b": 5.29, "c": 7.502, "beta": 91.69}, "sites": [["Sn", "2a", 0, 0, 0], ["Sn", "2c", 0, 0, 0.5], ["P", "4i", 0.362, 0, 0.2181], ["O", "4i", 0.2435, 0, 0.0554], ["O", "4i", 0.2872, 0, 0.3994], ["O", "8j", 0.0261, 0.2605, 0.7983]], "relaxed_in": "r²SCAN", "starting_structure": "a calculated one from the Open Quantum Materials Database"}, "ground_state": {"method": "r²SCAN", "program": "our DFT code", "energy_above_hull_meV_per_atom": 47, "magnetic_order": "none"}, "notes_on_the_results": {"notes": ["The remaining notes are on the crystal's structure and ground state.", "The crystal lies 47 meV per atom above another structure of this formula, one built by analogy with a form of PbSnP₂O₈, in space group P2_1/c."]}, "run_times": {"this_property": ["Our DFT code, r²SCAN single point with Bader charges (12 atoms, 256 k-points): 24 s on 4 vCPUs (AMD EPYC)."]}}